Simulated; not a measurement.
{"formula": "Sr3CuMnO6", "space_group": "C2/c", "property": "refractive index and optical absorption", "method": {"name": "r²SCAN+U by independent particles, moved to HSE06's gap, without excitons, local fields, phonons or spin–orbit coupling", "program": "dft", "known_error": "We have no test on magnets, and in our tests on 54 other crystals with direct gaps over 1.2 eV, it missed the refractive index measured below the gap by 3% on average."}, "notes": ["The onsets share the error of HSE06's gap. In our tests on 44 magnetic insulators of 3d metals, HSE06 missed the measured gap, mostly an edge of absorption, by 0.7 eV on average, and was usually too wide.", "Coordinates of k are in the reciprocal axes of the conventional cell.", "The remaining notes are on the crystal's structure and ground state.", "r²SCAN binds monovalent Cu in oxides too weakly against divalent Cu and the metal, by about 0.1 eV for each Cu atom in our test against measurement. So it makes Cu₂O unstable against CuO and Cu, though the real one is stable.", "r²SCAN+U can choose the wrong magnetic order, or give one to a crystal that really has none."], "caution": "Some of these results are doubtful; see the notes after them.", "structure": {"cell": {"a": 9.092, "b": 9.65, "c": 6.635, "beta": 93.45}, "sites": [["Sr", "4e", 0, 0.1018, 0.25], ["Sr", "8f", 0.1843, 0.4262, 0.38], ["Cu", "4e", 0, 0.7009, 0.25], ["Mn", "4c", 0.25, 0.25, 0], ["O", "8f", 0.0622, 0.3356, 0.0393], ["O", "8f", 0.1478, 0.0821, 0.9278], ["O", "8f", 0.2166, 0.3118, 0.7233]], "relaxed_in": "r²SCAN+U (U = 1.7 eV on Mn)", "starting_structure": "a calculated one from the Open Quantum Materials Database"}, "values": {"refractive_index_at_long_wavelengths": 2.01, "electronic_permittivity": 4.02, "refractive_index_at_589_nm": 2.06, "refractive_index_at_589_nm_by_polarisation": {"at 34° from c": 2.01, "along b": 2.01, "at 37° from a": 2.15}, "birefringence_at_long_wavelengths": 0.122, "birefringence_at_589_nm": 0.144, "abbe_number": 26, "onset_of_direct_absorption_at_1_per_μm_eV": 3.77, "onset_above_band_gap_eV": 0.14, "onset_of_direct_absorption_at_10_per_μm_eV": 3.77, "direct_absorption_at_589_nm_per_μm": 0, "efficiency_of_an_ideal_solar_cell_0.5_μm_thick_by_direct_absorption_percent": 0.2}, "ground_state": {"method": "r²SCAN+U", "program": "dft", "energy_above_hull_meV_per_atom": 16, "magnetic_order": "antiferromagnetic"}, "notes_on_the_results": {"notes": ["Every transition is moved up by 2.08 eV, which makes the least direct gap 3.77 eV, as in HSE06. The band gap in HSE06 is 3.63 eV, and without phonons nothing is absorbed between the two.", "The transition across r²SCAN+U's least direct gap, at a point near k = (0, 0.49, 0.5), is weak: its Kane energy 2|p|²/m is 0.06 eV, as a mean over polarisations. No transition at that point up to 3.0 eV higher has a mean Kane energy of 1 eV. But absorption is strong just above that gap, so the transition across the least direct gap doesn't describe the edge.", "Some polarisation reaches 1 per μm at 3.77 eV, and at 4.06 eV all of them do, a spread of 0.28 eV. The first polarisation lies at 37° from a and the last at 4° from a, 42° apart. In between, the strongest absorption falls back to 0.01 per μm, at 3.90 eV.", "Up to 11 eV, the mean ε₂, smoothed, has peaks of 4.4 at 5.8 eV, 4.0 at 7.5 eV and 3.5 at 9.9 eV.", "The shift exceeds the gap that it corrects, so the strength of the absorption near the edge is uncertain. Where that absorption is strong, the index is uncertain too, even at long wavelengths. In a magnet one shift for all transitions is crude, and those within an ion's own shell, which colour many such crystals, are missing.", "The remaining notes are on the crystal's structure and ground state.", "The crystal has moments on Cu, which has no U, and in our tests on such compounds the gap in r²SCAN+U was typically a third of HSE06's."]}, "run_times": {"this_property": ["HSE06 single point with band energies (22 atoms, 30 k-points, bands at 7 k-points, spin-polarised): 1.9 min on 16 vCPUs (AMD EPYC).", "r²SCAN+U single point with independent-particle optics, 2 runs (22 atoms, 128 k-points, spin-polarised): 2.4 min (1 k-point for the optics, 71 empty bands) and 49 min (104 empty bands) on 16 vCPUs (AMD EPYC).", "Together these used 14 vCPU-hours."]}}